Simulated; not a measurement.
{"material": "amorphous Ti₇₄Hf₁₉Ba₇ oxide", "nominal_atomic_percent": {"Ba": 2.39, "Hf": 6.48, "O": 65.87, "Ti": 25.26}, "how_its_cells_were_made": "The learned potential PET-MAD-S 1.6 cooled 6 melts of about 99 atoms (starting temperature 2900 to 3700 K) at 63 to 81 K/ps, with its pressure corrected to DFT's, to 45% of their starting temperature, and then to 300 K in a few ps. VASP, in r²SCAN+rVV10 without spin, then relaxed each glass's atoms and volume at 0 K. Springs kept the hot anions from pairing. So fast a quench leaves more disorder than a real glass has, and the composition may really crystallise or unmix.", "cell": "Number 1 of 6. One cell's values scatter about the glass's.", "atoms_in_the_cell": {"Ba": 2, "Hf": 7, "O": 66, "Ti": 25}, "structure": {"method": "A learned potential's quench, last relaxed in r²SCAN+rVV10 by our DFT code.", "cubic_cell_side_angstrom": 10.617, "positions_angstrom": {"Ba": [[4.6, 9.34, 1.74], [0.56, 7.87, 3.88]], "Hf": [[4.98, 3.34, 5.21], [6.64, 6.95, 10.12], [7.72, 3.59, 2.55], [2.51, 0.87, 4.5], [4.57, 6.62, 5.63], [9.95, 0.0, 6.12], [8.26, 10.57, 2.96]], "O": [[7.31, 7.94, 3.6], [3.31, 2.07, 1.4], [9.23, 8.73, 6.79], [5.06, 8.21, 9.62], [1.04, 10.3, 5.22], [2.57, 6.59, 5.09], [4.3, 4.34, 0.44], [7.71, 5.18, 10.49], [2.62, 7.61, 0.24], [9.03, 9.57, 4.59], [4.79, 7.25, 3.74], [2.19, 10.6, 2.66], [2.94, 5.83, 9.09], [7.41, 8.22, 8.67], [5.91, 1.68, 6.17], [4.32, 7.77, 7.28], [9.09, 1.5, 4.88], [3.74, 4.06, 3.68], [1.3, 5.16, 3.29], [0.19, 6.76, 1.45], [8.48, 5.75, 7.95], [8.38, 1.69, 1.98], [9.61, 3.73, 3.56], [9.68, 4.06, 1.09], [6.37, 10.52, 3.55], [5.86, 7.11, 1.3], [0.37, 1.93, 6.63], [10.48, 10.57, 8.1], [9.05, 3.91, 6.18], [3.82, 10.01, 5.01], [6.12, 2.41, 1.62], [5.42, 0.62, 10.48], [0.66, 2.26, 1.26], [0.55, 10.25, 0.28], [10.21, 8.5, 9.49], [8.42, 1.18, 7.28], [1.2, 2.55, 3.91], [0.67, 1.86, 9.45], [5.04, 10.4, 7.99], [3.82, 2.71, 8.72], [7.07, 2.57, 9.67], [10.53, 5.6, 9.77], [0.85, 4.42, 5.93], [7.44, 10.02, 1.13], [8.2, 5.7, 2.49], [4.47, 1.67, 4.03], [1.61, 4.49, 0.72], [2.98, 2.38, 5.99], [2.05, 8.63, 8.42], [5.77, 5.34, 8.97], [2.45, 0.65, 8.02], [6.54, 9.53, 6.05], [8.77, 6.52, 5.26], [6.81, 3.83, 7.09], [0.17, 6.6, 7.37], [6.6, 7.13, 6.47], [5.96, 4.64, 2.48], [1.26, 3.96, 8.43], [9.72, 9.43, 2.1], [7.03, 3.04, 4.38], [3.91, 4.78, 6.21], [2.92, 10.61, 10.33], [6.09, 5.29, 4.96], [8.42, 7.6, 0.36], [9.38, 3.43, 8.9], [8.74, 0.53, 10.09]], "Ti": [[9.53, 1.45, 8.76], [7.67, 2.39, 6.07], [7.84, 8.23, 5.26], [0.52, 3.72, 2.46], [10.42, 4.9, 7.58], [4.15, 0.84, 9.13], [7.48, 4.13, 8.96], [9.15, 5.97, 0.98], [0.34, 3.56, 10.24], [1.37, 6.25, 0.17], [2.0, 2.36, 7.55], [4.49, 3.3, 1.98], [3.37, 7.63, 9.1], [1.86, 0.85, 1.13], [9.29, 9.41, 0.37], [5.87, 8.77, 7.69], [4.17, 4.47, 9.32], [7.03, 1.21, 0.43], [1.29, 10.07, 9.18], [5.42, 0.2, 5.04], [7.6, 5.51, 6.16], [9.37, 7.6, 8.17], [2.32, 4.85, 4.8], [10.38, 3.0, 5.12], [6.23, 6.44, 2.95]]}}, "density": {"method": "The volume that VASP's r²SCAN+rVV10 gave after the learned potential's quench.", "known_error": "It was 4% from the measured density (root mean square) in 45 oxide glasses and dense films.", "g_per_cm3": 5.24}, "thermal_conductivity": {"method": "Calculated by the harmonic theory of Allen and Feldman, in r²SCAN+rVV10 without spin, by our plane-wave PAW DFT code. That relaxed the cell's atoms again at its volume, to 0.003 eV/Å, and found its force constants by perturbation theory, at 500 eV and Γ. They were interpolated to 4×4×4 wavevectors, with the long-ranged forces of the Born charges. A mode's diffusivity sums its couplings to the others by the heat flux, and we gave that sum's delta function a Gaussian's standard deviation of 1.2 meV, which is four spacings of the lower half of the modes. The modes have Bose–Einstein statistics, and the structure is frozen at every temperature. Anharmonicity, the long free paths of sound waves, any electrons' heat and a film's interfaces are left out.", "known_error": "It usually reads low, and it failed its check on films. For about 55 bulk oxide glasses at room temperature, it gave a median 0.8 of the measured value, and 0.65 to 1.1 for eight in ten. About a quarter of those were measured as diffusivities, which we multiplied by our own heat capacities. For 19 oxide and nitride films the median was 0.8 too, but that range was 0.5 to 1.6, and it predicted the changes between one laboratory's films no better than assuming none. In–Zn and In–Ga–Zn oxides read 0.45 to 0.75, and no oxide of Hf or Zr could be checked. Other temperatures are nearly unchecked, and the cold values can be much lower still, as Si₃N₄'s was at 100 K.", "at_300_k_w_per_m_k": 0.956, "along_x_y_and_z_at_300_k_w_per_m_k": [0.976, 0.933, 0.959], "by_temperature_w_per_m_k": {"100 K": 0.407, "150 K": 0.607, "200 K": 0.761, "250 K": 0.874, "300 K": 0.956, "400 K": 1.06, "500 K": 1.12, "600 K": 1.16}}, "dielectric_response": {"method": "Perturbation theory in r²SCAN+rVV10 by our DFT code, on a shifted 2×2×2 mesh, with the ions' part from the harmonic modes at Γ. One soft mode can dominate that part in a cell.", "known_error": "These weren't themselves checked against measurements. In 356 oxide cells both constants were a median 2% above those of a method in VASP, whose static constant erred by about 25% against measured oxides. That one was 1.6 to 1.8 times too high for five of nine films with much La or Zr, and only 0.4 to 0.6 of the four highest measured constants, those of Nb₂O₅, SrTa₂O₆, LaLuO₃ and a bismuth borate.", "electronic_dielectric_constant": 5.04, "static_dielectric_constant": 25.8, "mean_born_charges_e": {"Ba": 3.05, "Hf": 5.11, "O": -2.54, "Ti": 5.02}}, "run_times": ["r²SCAN+rVV10 relaxation, perturbation theory with a field and Allen–Feldman sums in our DFT code (100 atoms): 703 s on 16 vCPUs (AMD EPYC)."]}